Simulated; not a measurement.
{"formula": "PbS", "space_group": "Fm-3m", "property": "a dopant's or impurity's charge states, levels and formation energy", "of": {"defect": "Sn on Pb's site"}, "series": ["Guests on Pb's site in PbS (Fm-3m)", "Sn on Pb's site in different crystals"], "results": {"r²SCAN+rVV10": {"method": {"name": "r²SCAN+rVV10 supercell at one k-point, searched from several starting structures in PBEsol, corrected for its size, and set against HSE06's band edges, with the energies of the states that are stable or nearly so from a larger supercell of 128 atoms at four k-points", "program": "VASP 6.6.1 for the supercells and the alignment of the band edges, and our DFT code for the host's permittivities, gap in HSE06 and competing phases, with our own scripts for the search, the relaxations and the size correction", "known_error": "As it's run here, against 16 measured levels of s and p elements on a site (12 in Si or Ge), this method was 0.09 eV off on average, or 7% of the gap (34% at worst), where guessing mid-gap is 31% off. That passed our mark. It gave no value for 2 more. For impurities of all sorts it missed our pass mark in Ge, since it lacked over a fifth of the levels and it often mistook the change from one guest to another: 29 levels were 24% of the gap off on average, and mostly too high. The tests of the method as it's run here weren't blind: the calculation, and our rules for which values count, were refined after results on those cases had been seen, though nothing was fitted to them. Formation energies were checked only for 8 interstitial 3d metals in Si, and were 0.43 eV (16%) from measured ones on average, and mostly too low.", "formation_energies": "They are VASP's, all lowered by 0.01 eV, which is our DFT code's difference from it on single points at a charge of 0, each with its own elements. That is because VASP's PAW files here are lighter."}, "values": {"host_band_gap_in_HSE06_eV": 0.8, "stable_charges": [2, 0], "transition_levels": [{"charges": "+2/0", "above_valence_band_eV": 0.1, "below_conduction_band_eV": 0.71}], "formation_energy_with_fermi_level_at_valence_band_top_eV": {"+2": 0.03, "0": 0.23}, "formation_energy_with_fermi_level_in_mid_gap_eV": 0.23, "growth_for_these_energies": {"favours_the_defect": "most", "chemical_potentials_from_elements_at_0_K_eV": {"Sn": -0.53, "Pb": -0.82}, "in_equilibrium_with": ["solid PbSnS₂ from the Materials Project"]}}, "bader_charges": {"method": "Bader's partition of r²SCAN+rVV10's density in our DFT code, on VASP's structures and spins, in units of e. They are usually much smaller than formal charges.", "by_the_cell's_charge": {"+2": {"guest": 1.66, "atom_that_it_replaces": 1.06, "nearest_neighbours": [{"element": "S", "count": 6, "mean_charge": -1.0, "in_the_perfect_crystal": -1.06}]}, "0": {"guest": 1.08, "atom_that_it_replaces": 1.06, "nearest_neighbours": [{"element": "S", "count": 6, "mean_charge": -1.06, "in_the_perfect_crystal": -1.06}]}}}, "second_code": {"method": "Our DFT code repeated the stable states in r²SCAN+rVV10 as single points on VASP's structures and spins, with its own PAW files and its own energies of the elements. It then searched each for a lower electronic state, with the spin free and the atoms held. The structures, the band edges, any change in a larger supercell and any hydrogen-like estimate are taken from the first calculation, so those aren't checked.", "levels_above_valence_band": {"(+2/0)": {"VASP_eV": 0.1, "dft_eV": 0.1, "difference_as_percent_of_the_gap": 0.6}}, "formation_energy_from_the_elements_in_mid_gap": {"VASP_eV": 0.53, "dft_eV": 0.52, "difference_as_percent": -2.8}, "search_by_charge": {"+2": "It found no state more than 0.05 eV lower.", "0": "It found no state more than 0.05 eV lower."}}}, "HSE06": {"method": {"name": "HSE06 supercell at one k-point, with the atoms relaxed from where r²SCAN+rVV10 left them after a search in PBEsol, and corrected for its size, with r²SCAN+rVV10's changes of energy in a larger supercell of 128 atoms at four k-points", "program": "Our DFT code, after the semilocal runs in VASP 6.6.1, with our own scripts for the search, the relaxations and the size correction", "known_error": "As it's run here, against 18 measured levels of s and p elements on a site (13 in Si or Ge), this method was 0.08 eV off on average, or 9% of the gap (36% at worst), and mostly too high, where guessing mid-gap is 32% off. That passed our mark. For impurities of all sorts it missed our pass mark in Ge, since it lacked over a fifth of the levels and it often mistook the change from one guest to another: 30 levels were 24% of the gap off on average, and mostly too high. The tests of the method as it's run here weren't blind: the calculation, and our rules for which values count, were refined after results on those cases had been seen, though nothing was fitted to them."}, "values": {"host_band_gap_eV": 0.8, "stable_charges": [2, 0], "transition_levels": [{"charges": "+2/0", "above_valence_band_eV": 0.09, "below_conduction_band_eV": 0.71}]}}, "DD-RSH-CAM": {"method": {"name": "DD-RSH-CAM supercell at one k-point, with the atoms relaxed from where r²SCAN+rVV10 left them after a search in PBEsol, and corrected for its size, with r²SCAN+rVV10's changes of energy in a larger supercell of 128 atoms at four k-points", "program": "Our DFT code, after the semilocal runs in VASP 6.6.1, with our own scripts for the search, the relaxations and the size correction", "known_error": "As it's run here, against 16 measured levels of s and p elements on a site (13 in Si or Ge), this method was 0.10 eV off on average, or 10% of the gap (42% at worst), and mostly too high, where guessing mid-gap is 31% off. That passed our mark. It gave no value for 2 more. For impurities of all sorts it missed our pass mark in Ge, since it lacked over a fifth of the levels and it often mistook the change from one guest to another: 30 levels were 23% of the gap off on average, and mostly too high. The tests of the method as it's run here weren't blind: the calculation, and our rules for which values count, were refined after results on those cases had been seen, though nothing was fitted to them."}, "values": {"host_band_gap_eV": 0.59, "stable_charges": [2, 0], "transition_levels": [{"charges": "+2/0", "above_valence_band_eV": 0.01, "below_conduction_band_eV": 0.58}]}}}, "formation_energy_from_the_elements_in_mid_gap": {"about": "The guest comes from its element at 0 K, and any atom that it replaces returns to its own, so no compound limits their chemical potentials. The Fermi level is in the middle of HSE06's gap, and each method has its own lowest charge there. The elements have r²SCAN's structures and magnetic orders in each method, but for weak moments and moves worth under 0.05 eV, and any change that r²SCAN found in a larger supercell is added in each. Unless it's noted otherwise, the r²SCAN and rev-vdW-DF2 values are VASP's, shifted by our DFT code's difference from it on single points in r²SCAN. The HSE06 value comes from the same code and supercells as its levels, with no dispersion forces. The rev-vdW-DF2 value comes from single points in VASP on r²SCAN's structures and spins, at each charge within 0.5 eV of the lowest in r²SCAN. HSE06's and rev-vdW-DF2's formation energies haven't been checked against measurements.", "r²SCAN+rVV10": {"program": "VASP, shifted towards our DFT code", "charge": 0, "energy_eV": 0.52}, "HSE06": {"program": "our DFT code", "charge": 0, "energy_eV": 0.44, "by_charge_with_fermi_level_at_valence_band_top_eV": {"+2": 0.26, "0": 0.44}}, "rev-vdW-DF2": {"program": "VASP, shifted towards our DFT code", "charge": 0, "energy_eV": 0.2}, "agreement": {"on_the_sign": "they agree", "spread_eV": 0.32, "spread_as_percent_of_the_mean_size": 83}}, "explaining_quantities": {"about": "These are for the first supercell, and the charges that came out stable, except those whose energy is only an estimate. Each functional relaxes from the last one's structure, and stops once it's predicted to gain under 8 meV more (16 in r²SCAN, after its first step), so distances may be a few hundredths of an Å off its own minimum, or still the last one's. One k-point can split bonds that should be equal, by as much as 6% for a soft centre in a narrow gap, and so a splitting of that size doesn't show a real distortion. A guest's move off its site may be false too. Orbitals are Kohn–Sham ones at the supercell's one k-point, which misses the band edges, and count from that functional's own valence-band top with no correction for the cell's charge, so they aren't transition levels. The nearest atoms needn't all be bonded.", "host_band_edges_on_r²SCAN+rVV10's_structure_with_the_mean_potentials_aligned": {"r²SCAN+rVV10": {"valence_band_top_eV": 0.0, "conduction_band_bottom_eV": 0.6}, "HSE06": {"valence_band_top_eV": -0.15, "conduction_band_bottom_eV": 0.66}}, "host_static_permittivity_in_r²SCAN_principal_values": [217.1, 217.1, 217.1], "r²SCAN+rVV10": {"moments_and_shares": "within VASP's atomic spheres", "nearest_atoms_of_the_replaced_atom_Å": {"S": [2.97, 2.97, 2.97, 2.97, 2.97, 2.97]}, "by_charge": {"+2": {"nearest_atoms_Å": {"S": [2.59, 2.6, 2.64, 2.64, 2.64, 2.65]}, "guest_off_its_site_Å": 0.01, "largest_move_of_a_host_atom_Å": 0.37, "the_cell's_moment_μB": 0, "highest_filled_orbital": {"eV": -0.45, "percent_on_the_guest": 0}, "lowest_empty_orbital": {"eV": 0.47, "percent_on_the_guest": 31}}, "0": {"no_atom_moved_in_this_functional": true, "nearest_atoms_Å": {"S": [2.89, 2.9, 2.91, 2.94, 2.94, 2.96]}, "guest_off_its_site_Å": 0.02, "largest_move_of_a_host_atom_Å": 0.07, "the_cell's_moment_μB": 0, "highest_filled_orbital": {"eV": -0.26, "percent_on_the_guest": 12}, "lowest_empty_orbital": {"eV": 0.92, "percent_on_the_guest": 3}}}}, "HSE06": {"moments_and_shares": "Hirshfeld's and Voronoi's, in our DFT code", "nearest_atoms_of_the_replaced_atom_Å": {"S": [2.97, 2.97, 2.97, 2.97, 2.97, 2.97]}, "by_charge": {"+2": {"nearest_atoms_Å": {"S": [2.58, 2.58, 2.62, 2.63, 2.63, 2.64]}, "guest_off_its_site_Å": 0.0, "largest_move_of_a_host_atom_Å": 0.39, "the_cell's_moment_μB": 0, "highest_filled_orbital": {"eV": -0.5, "percent_on_the_guest": 0}, "lowest_empty_orbital": {"eV": 0.82, "percent_on_the_guest": 18}}, "0": {"no_atom_moved_in_this_functional": true, "nearest_atoms_Å": {"S": [2.89, 2.9, 2.91, 2.94, 2.94, 2.96]}, "guest_off_its_site_Å": 0.02, "largest_move_of_a_host_atom_Å": 0.07, "the_cell's_moment_μB": 0, "highest_filled_orbital": {"eV": -0.31, "percent_on_the_guest": 8}, "lowest_empty_orbital": {"eV": 1.15, "percent_on_the_guest": 2}}}}, "DD-RSH-CAM": {"moments_and_shares": "Hirshfeld's and Voronoi's, in our DFT code", "nearest_atoms_of_the_replaced_atom_Å": {"S": [2.97, 2.97, 2.97, 2.97, 2.97, 2.97]}, "by_charge": {"+2": {"nearest_atoms_Å": {"S": [2.59, 2.59, 2.63, 2.64, 2.64, 2.65]}, "guest_off_its_site_Å": 0.0, "largest_move_of_a_host_atom_Å": 0.39, "the_cell's_moment_μB": 0, "highest_filled_orbital": {"percent_on_the_guest": 0}, "lowest_empty_orbital": {"eV": 0.66, "percent_on_the_guest": 17}}, "0": {"no_atom_moved_in_this_functional": true, "nearest_atoms_Å": {"S": [2.89, 2.9, 2.91, 2.94, 2.94, 2.96]}, "guest_off_its_site_Å": 0.02, "largest_move_of_a_host_atom_Å": 0.07, "the_cell's_moment_μB": 0, "highest_filled_orbital": {"eV": -0.36, "percent_on_the_guest": 7}, "lowest_empty_orbital": {"eV": 0.96, "percent_on_the_guest": 2}}}}}, "structure": {"host": {"relaxed_in": "r²SCAN+rVV10", "relaxed_by": "our DFT code", "cell": {"a": 5.942}, "sites": [["Pb", "4a", 0, 0, 0], ["S", "4b", 0.5, 0.5, 0.5]], "starting_structure": "a measured one from the Crystallography Open Database"}, "defect_in_r²SCAN+rVV10": {"supercell_vectors_Å": [[8.913, 0.0, -8.913], [0.0, 8.913, -8.913], [8.913, 8.913, 0.0]], "the_16_nearest_atoms_from_the_guest_by_charge_Å": {"+2": [["S", 0.0, 2.59, 0.0], ["S", 0.0, -2.6, -0.01], ["S", 2.64, -0.01, 0.02], ["S", 0.02, -0.01, 2.64], ["S", -2.64, -0.01, -0.02], ["S", -0.03, -0.01, -2.65], ["Pb", -2.97, -0.01, 2.98], ["Pb", -2.97, 2.98, -0.02], ["Pb", -0.01, 2.98, -2.98], ["Pb", 2.98, 0.0, -2.98], ["Pb", 0.02, -2.99, 2.98], ["Pb", -2.98, -2.99, -0.01], ["Pb", 0.02, 2.99, 2.98], ["Pb", 2.98, 2.99, 0.01], ["Pb", -0.01, -2.99, -2.98], ["Pb", 2.98, -2.99, 0.01]], "0": [["S", -0.01, 2.89, -0.02], ["S", -0.01, -0.01, 2.9], ["S", 2.91, -0.01, -0.02], ["S", -2.94, -0.01, -0.01], ["S", -0.01, -2.94, -0.02], ["S", 0.0, -0.01, -2.96], ["Pb", 2.96, 0.0, 2.95], ["Pb", -0.01, 2.96, 2.95], ["Pb", 2.96, 2.96, -0.01], ["Pb", 0.0, -2.97, 2.96], ["Pb", -2.97, -0.01, 2.96], ["Pb", 2.96, -2.97, -0.01], ["Pb", -2.97, 2.96, -0.02], ["Pb", 0.0, 2.96, -2.98], ["Pb", 2.96, -0.01, -2.98], ["Pb", -2.97, -0.01, -2.97]]}}}, "notes": {"on all the methods": ["Charges from +2 to −2 were calculated, in a supercell of 54 atoms whose images lie 12.6 Å apart. There, at one mean-value k-point, away from Γ, VASP relaxed 35 defect structures with PBEsol, and then, with r²SCAN+rVV10, the best at each charge that the defect held. A relaxation stops, often at its first step in the second functional, once it is predicted to gain under 4 meV more in the first or 8 meV in the second (16 after its first step), and that gain is counted. One that runs out of steps may have up to 50 meV left. The size correction (after Kumagai and Oba) uses a static permittivity of over 200. Of the structures in PBEsol, 20 began from random distortions, at charges of +2, +1 and 0. Where PBEsol left other forms near the best there, the lowest few were relaxed in r²SCAN+rVV10 too. That stage found no clearly lower state that is counted. Since the first supercell's size can decide between close structures, one more of them, at a charge of 0, was relaxed in r²SCAN+rVV10 in a larger one too. No clearly lower state came of that.", "That near the valence-band top, and at so high a charge, (+2/0) may not lie in the gap at all, given the error of the correction for the cell's size.", "An electron that might trap itself beside it wasn't sought.", "Only the nearest neighbours are listed, so longer bonds may be left out.", "Every value leaves out spin–orbit coupling, which in r²SCAN+rVV10 narrows the host's gap by 0.48 eV (82%).", "The host was relaxed with its symmetry kept. On a coarser k-mesh that both codes took, VASP's gap with the supercell's PAW files differs from our DFT code's in HSE06 by +0.011 eV (+1.4%), and in DD-RSH-CAM by +0.051 eV (+8.7%). The conduction-band bottom is set by our DFT code's gap, so depths below it from VASP's cells would change by as much against VASP's own.", "DD-RSH-CAM's share of exact exchange comes from the electronic permittivity in r²SCAN, and wasn't made self-consistent. Fitted to the screening in the random-phase approximation on r²SCAN's bands, its inverse range is 1.22 Å⁻¹.", "Spin–orbit coupling closes the host's gap in r²SCAN, or nearly does, and may invert its bands, so that gap's change may understate how far the edges move.", "The search can still miss a lower structure. In 91 settled defects of a random sample, twelve further random starting structures at each charge that they held lowered the least energy at some Fermi level by over 0.1 eV in 11, in r²SCAN's first supercell. The median of those falls was 0.4 eV (17% of the gap), and the largest 1.9 eV. Counting unstable charges too, 27 of 424 states fell by over 0.1 eV. This record's values include no such further random structures.", "To scale any error here, 0.1 eV is 12% of this crystal's gap in HSE06. The tests and other runs of ours that the methods' notes cite mostly used earlier builds of the programs."], "on r²SCAN+rVV10": ["Aligned by the mean electrostatic potential, HSE06's valence-band top lies 0.15 eV below r²SCAN+rVV10's, and its conduction-band bottom 0.06 eV above r²SCAN+rVV10's, whose gap is 0.60 eV with the supercell's settings. Unless it is said below, a deep level stays put while those edges move, so its depth changes by that edge's shift.", "With r²SCAN+rVV10, VASP also relaxed the states that are stable or nearly so in a larger supercell, of 128 atoms whose images lie 16.8 Å apart, and corrected them likewise. That changed their energies by −0.01 eV at +2, +0.09 eV at +1 and −0.01 eV at 0. In that cell they and the perfect crystal were last relaxed with four k-points in place of one, which by itself changed their energies by up to 0.03 eV, except that a state with a trapped or a widely spread carrier kept one, and takes that change from a state without it. The results include those changes, while the structures and the relaxation that follows a capture are the first cell's. Any other charge takes the change of the nearest one that was repeated. Counting from the valence-band top, the first cell alone gave (+2/0) at 0.10 eV.", "The level (+2/0) takes more than one electron at once (negative U), and there the charge +1 lies 0.36 eV higher.", "At a charge of 0, it has 6 S at 2.89 to 2.96 Å, where Pb had 6 S at 2.97 Å. At a charge of +2, it has 6 S at 2.59 to 2.65 Å, where Pb had 6 S at 2.97 Å.", "The following capture's numbers are only for information, and aren't settled, since a carrier has a wide orbital, which so small a cell confines. At a charge of +1 the defect can capture a hole from the valence-band top, which frees 0.45 eV. The atoms then move, by 3.3 amu^½ Å in mass-weighted distance. Any error in HSE06's gap passes into these energies. This capture is at the level (+2/+1), 0.45 eV above the valence-band top and 0.35 eV below the conduction-band bottom. That isn't among the levels above, since the state at a charge of +1 misses being stable by 0.36 eV where it comes nearest. In that state, with one unpaired electron, it has 6 S at 2.76 to 2.90 Å, where Pb had 6 S at 2.97 Å.", "The level (+2/0) lies inside r²SCAN's own valence band, and would leave the gap if it moved with that edge to HSE06's.", "The chemical potentials rest on energies at 0 K in r²SCAN+rVV10, by our DFT code, of the elements, the host and any competing phases, each relaxed within its symmetry and searched for lower magnetic states in small cells. Those phases were picked from lists of known and predicted crystals by earlier calculations and learned potentials' estimates, so one may have been missed. Unmeasured cells that seem to be only the host with a little of the guest weren't counted.", "The formation energy depends only on the difference between the two chemical potentials, and other pairs may give the same.", "The potentials depend on a compound of which our lists have no measured structure. If it isn't really so stable, the defect would usually cost less."], "on HSE06": ["Our DFT code then relaxed the perfect cell and three of the defect's structures in HSE06, on the same lattice but without dispersion forces. The perfect cell's atoms hardly moved. The valence-band top is the perfect cell's highest level, moved by HSE06's step from its k-point to the true top, and the gap of 0.8 eV is HSE06's by our DFT code.", "At each structure's end our DFT code searched for a lower electronic state, with the net spin free. The atoms were held in that search, so it can miss a state that is lower only once they have moved. For the states that count it found none more than 0.03 eV lower.", "With r²SCAN+rVV10, VASP also relaxed the states that are stable or nearly so in a larger supercell, of 128 atoms whose images lie 16.8 Å apart, and corrected them likewise. That changed their energies by −0.01 eV at +2, +0.09 eV at +1 and −0.01 eV at 0. In that cell they and the perfect crystal were last relaxed with four k-points in place of one, which by itself changed their energies by up to 0.03 eV, except that a state with a trapped or a widely spread carrier kept one, and takes that change from a state without it. HSE06 wasn't run in that cell, and its energies at those charges are given the same changes. Any other charge takes the change of the nearest one that was repeated.", "As the Fermi level rises through the gap, the defect's charge goes from +2 to 0. (+2/0) lies 0.09 eV above the valence-band top and 0.71 eV below the conduction-band bottom. It takes more than one electron at once (negative U), and there the charge +1 lies 0.27 eV higher. No negative state was found to be stable in the gap.", "Counting from the valence-band top, the study from r²SCAN+rVV10's energies, in the same gap, has (+2/0) at 0.10 eV.", "At a charge of 0, it has 6 S at 2.89 to 2.96 Å, where Pb had 6 S at 2.97 Å. At a charge of +2, it has 6 S at 2.58 to 2.64 Å, where Pb had 6 S at 2.97 Å.", "The defect's own relaxation in HSE06 gained 0.02 eV at +2, 0.02 eV at +1 and 0.00 eV at 0.", "The following capture's numbers are only for information, and aren't settled, since one of its two states isn't counted as stable. At a charge of +2 the defect can capture an electron from the conduction-band bottom, which frees 0.44 eV. The atoms then move, by 3.0 amu^½ Å in mass-weighted distance, and give 0.54 eV to phonons, which is more than that, so it gives off no light. Of that relaxation, 0.13 eV is the correction for the cell's size, mostly for the ions' polarisation beyond it. The motion and its forces are only those within the cell. By the forces that set off that motion, the phonons' mean energy is 24 meV, and so the Huang–Rhys factor is 22. The two states' parabolas cross 0.01 eV up, which is the classical barrier to capture without light. Any error in HSE06's gap passes into these energies. This capture is at the level (+2/+1), 0.37 eV above the valence-band top and 0.44 eV below the conduction-band bottom. That isn't among the levels above, since the state at a charge of +1 misses being stable by 0.27 eV where it comes nearest. In that state, with one unpaired electron and 54% of the atoms' spin on one Sn and four S, it has 6 S at 2.71 to 2.88 Å, where Pb had 6 S at 2.97 Å."], "on DD-RSH-CAM": ["Our DFT code then relaxed the perfect cell and three of the defect's structures in DD-RSH-CAM, on the same lattice but without dispersion forces. The perfect cell's atoms hardly moved. The valence-band top is the perfect cell's highest level, moved by DD-RSH-CAM's step from its k-point to the true top, and the gap of 0.6 eV is DD-RSH-CAM's by our DFT code. DD-RSH-CAM's share of exact exchange falls from 100% at short range to 7% at long range, which is the inverse of the crystal's electronic permittivity, and is half way between at 0.4 Å.", "At each structure's end our DFT code searched for a lower electronic state, with the net spin free. The atoms were held in that search, so it can miss a state that is lower only once they have moved. For the states that count it found none more than 0.03 eV lower.", "With r²SCAN+rVV10, VASP also relaxed the states that are stable or nearly so in a larger supercell, of 128 atoms whose images lie 16.8 Å apart, and corrected them likewise. That changed their energies by −0.01 eV at +2, +0.09 eV at +1 and −0.01 eV at 0. In that cell they and the perfect crystal were last relaxed with four k-points in place of one, which by itself changed their energies by up to 0.03 eV, except that a state with a trapped or a widely spread carrier kept one, and takes that change from a state without it. DD-RSH-CAM wasn't run in that cell, and its energies at those charges are given the same changes. Any other charge takes the change of the nearest one that was repeated.", "As the Fermi level rises through the gap, the defect's charge goes from +2 to 0. (+2/0) lies 0.01 eV above the valence-band top and 0.58 eV below the conduction-band bottom. It takes more than one electron at once (negative U), and there the charge +1 lies 0.24 eV higher. No negative state was found to be stable in the gap.", "Counting from the valence-band top, the study from r²SCAN+rVV10's energies, in HSE06's gap of 0.8 eV, has (+2/0) at 0.10 eV. That puts (+2/0) 0.71 eV below HSE06's conduction-band bottom.", "At a charge of 0, it has 6 S at 2.89 to 2.96 Å, where Pb had 6 S at 2.97 Å. At a charge of +2, it has 6 S at 2.59 to 2.65 Å, where Pb had 6 S at 2.97 Å.", "The defect's own relaxation in DD-RSH-CAM gained 0.01 eV at +2, 0.01 eV at +1 and 0.00 eV at 0.", "The following capture's numbers are only for information, and aren't settled, since one of its two states isn't counted as stable. At a charge of +2 the defect can capture an electron from the conduction-band bottom, which frees 0.34 eV. The atoms then move, by 3.2 amu^½ Å in mass-weighted distance, and give 0.49 eV to phonons, which is more than that, so it gives off no light. Of that relaxation, 0.13 eV is the correction for the cell's size, mostly for the ions' polarisation beyond it. The motion and its forces are only those within the cell. By the forces that set off that motion, the phonons' mean energy is 23 meV, and so the Huang–Rhys factor is 21. The two states' parabolas cross 0.01 eV up, which is the classical barrier to capture without light. Any error in DD-RSH-CAM's gap passes into these energies. This capture is at the level (+2/+1), 0.25 eV above the valence-band top and 0.34 eV below the conduction-band bottom. That isn't among the levels above, since the state at a charge of +1 misses being stable by 0.24 eV where it comes nearest. In that state, with one unpaired electron and 57% of the atoms' spin on one Sn and five S, it has 6 S at 2.74 to 2.90 Å, where Pb had 6 S at 2.97 Å."]}, "run_times": ["HSE06 single point, with a search for lower states, in our DFT code (54 atoms): 236 s on 8 vCPUs (AMD EPYC).", "HSE06 relaxation, with a search for lower states, in our DFT code (54 atoms): 85 s on 8 vCPUs (AMD EPYC).", "HSE06 band edges of the host in our DFT code (2 atoms): 5 s on 16 vCPUs (AMD EPYC).", "HSE06 relaxation, with a search for lower states, in our DFT code (54 atoms): 14 s on one H100.", "HSE06 relaxation, with a search for lower states, in our DFT code, 2 runs (54 atoms): 16 to 19 s each on one H200.", "DD-RSH-CAM single point, with a search for lower states, in our DFT code (54 atoms): 211 s on 8 vCPUs (AMD EPYC).", "DD-RSH-CAM relaxation, with a search for lower states, in our DFT code (54 atoms): 161 s on 8 vCPUs (AMD EPYC).", "DD-RSH-CAM band edges of the host in our DFT code (2 atoms): 6 s on 16 vCPUs (AMD EPYC).", "DD-RSH-CAM relaxation, with a search for lower states, in our DFT code, 3 runs (54 atoms): 22 to 28 s each on one H200.", "HSE06 single point, with a search for lower states, in our DFT code (54 atoms): 16 s on one H200.", "DD-RSH-CAM single point, with a search for lower states, in our DFT code (54 atoms): 22 s on one H200.", "HSE06 single point of a reference in our DFT code, 2 runs (1 to 2 atoms): 12 to 15 s each on 8 vCPUs (AMD EPYC).", "r²SCAN+rVV10 single point, with a search for lower states, in our DFT code, 3 runs (54 atoms): 24 to 29 s each on 8 vCPUs (AMD EPYC).", "r²SCAN+rVV10 single point of a reference in our DFT code, 2 runs (1 to 2 atoms): 2 to 3 s each on 8 vCPUs (AMD EPYC)."]}